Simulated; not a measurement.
{"formula": "Mg3MnAu4", "space_group": "P4/mmm", "property": "magnetic ground state among collinear orders", "method": {"name": "r²SCAN", "program": "dft", "known_error": "On metals of V to Ni other than oxides and halides in our tests, it told rightly whether a magnet has a net moment or is an antiferromagnet in 82 of 96, made strong magnets' net moments 14% too large on average, and gave moments to 13 of 22 that have no magnetic order. Its competing phases and elements may have used any of our builds. Put on one zero, their energies agreed within 0.13 meV per atom in nine of ten, but about one magnetic run in fifty ended in another state."}, "notes": ["The moments are spins alone, and a site's is that within a sphere whose radius is about 0.4 of its atom's shortest bond.", "A label such as Au2 counts that element's sites, in the structure's order.", "The values with spin–orbit coupling rest on a further run, with no atom moved and the spins started along c. All the others leave it out.", "Moments that are too large can reverse the polarisation's sign, as they do in iron.", "In our tests r²SCAN made most magnetic metals' net moments too large, a few by over half. A weak moment can be several times too large, and even a large one may not be real."], "caution": "Some of these results are doubtful; see the notes after them.", "values": {"magnetic_order": "ferromagnetic", "kind_of_order_is_decided_in_this_method": false, "net_moment_μB_per_formula_unit": 4.35, "magnetisation_T": 0.37, "site_moments_μB": {"Mn": 4.22, "Au2": 0.05}, "spin_polarisation_at_fermi_level_percent": -12, "with_spin_orbit": {"sizes_of_spin_moments_μB": {"Mn": 4.22}, "net_spin_moment_μB_per_formula_unit": 4.38}, "without_it_on_the_same_k_points": {"sizes_of_spin_moments_μB": {"Mn": 4.22}, "net_spin_moment_μB_per_formula_unit": 4.39}, "list_of_orders": [{"order": "spins opposed in none of the Mn–Mn pairs at 3.27 Å and all at 12.94 Å", "energy_meV_per_magnetic_atom": -5.5}, {"order": "parallel spins", "energy_meV_per_magnetic_atom": 0}, {"order": "spins opposed in none of the Mn–Mn pairs at 3.27 Å and half at 12.94 Å", "energy_meV_per_magnetic_atom": 0.2}, {"order": "spins opposed in half of the Mn–Mn pairs at 3.27 Å and none at 12.94 Å", "energy_meV_per_magnetic_atom": 21}, {"order": "spins opposed in all of the Mn–Mn pairs at 3.27 Å and all at 12.94 Å", "energy_meV_per_magnetic_atom": 48}]}, "structure": {"cell": {"a": 3.266, "c": 12.941}, "sites": [["Mg", "1a", 0, 0, 0], ["Mg", "2g", 0, 0, 0.2533], ["Mn", "1b", 0, 0, 0.5], ["Au", "2h", 0.5, 0.5, 0.1262], ["Au", "2h", 0.5, 0.5, 0.3801]], "relaxed_in": "r²SCAN", "starting_structure": "a calculated one from the Alexandria database"}, "ground_state": {"method": "r²SCAN", "program": "dft", "energy_above_hull_meV_per_atom": 11}, "notes_on_the_results": {"notes": ["By their coarse meshes of k-points, the list's energies can be several meV off.", "The polarisation is averaged over about 0.1 eV, and is negative since it favours the minority spin.", "The magnetic order is undecided, since the lowest states are too close to rank with confidence. One of them has opposed spins and no net moment, and the values are for another.", "This is the lowest state found from nine collinear starts. The list's distances and energies, per Mn, are from rougher runs with fewer k-points, on the structure relaxed from parallel spins. With the full k-points, and relaxed only where that promised a gain, the best other state lies within 0.1 meV per Mn of it. The list leaves out further states, from +22 up."]}}